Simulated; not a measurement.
{"material": "amorphous Si₅₃Al₃₉Ti₈ oxide", "family": "silicate, aluminate and oxynitride glasses", "design": {"Al": 39, "Mg": 0, "Sr": 0, "La": 0, "Y": 0, "Sc": 0, "Ta": 0, "Ti": 8, "nitrogen": 0}, "nominal_atomic_percent": {"Si": 18.89, "Al": 13.9, "Ti": 2.85, "O": 64.35}, "method": "A learned potential (a NEP fitted to r²SCAN) cooled 16 melts of about 401 atoms from 3698 K at 7 K/ps in LAMMPS. Anions were kept from pairing in the melts, and any percentage of N in the name is of the anions. The densities and neighbours are the potential's, at 300 K, over the 16 that stayed amorphous. The mean coordination counts the anions around a cation, which lie within 2.4 Å of Al, 2.1 Å of Si and 2.55 Å of Ti. The neighbours are counted in the same way. The rest are means over small cells, which the potential quenched faster. r²SCAN in the DFT code relaxed the atoms without spin, in a cell whose volume the potential had set, and HSE06 was run on the result. A gap lies between a cell's highest filled and lowest empty levels at Γ, so tail and defect states count. The formation energy is from the elements' crystals and O₂ and N₂ molecules, with no correction. The quench is many orders of magnitude faster than any real melt's, and the glass has no hydrogen or pores, so a deposited film may be denser or lighter. This composition may crystallise or unmix when it is really melted.", "check_against_measurements": {"summary": "This method's density was compared with 56 measurements on bulk silicate, aluminate and oxynitride glasses, of which 23 were new after the potential's last refit. It was 4% low on average and 11% low at worst, in the only glass with Ta, and a change between two glasses was off by 3.7% (root mean square). Only one glass had Ti, and every one with nitrogen also had Mg, Sr, Sc, Y or La. The number density is the same quantity over the known mean mass, so it has the same errors. No deposited film was compared, and nor was any gap, formation energy or coordination number.", "properties": {"density": {"bar": "met", "least_change_taken_as_resolved": "8%"}, "number density": {"bar": "met", "least_change_taken_as_resolved": "8%"}}}, "density_g_per_cm3": {"mean": 2.441, "standard_error": 0.012}, "atoms_per_nm3": {"mean": 70.944, "standard_error": 0.353}, "mean_coordination": {"mean": 4.143, "standard_error": 0.007}, "formation_energy_ev_per_atom": {"mean": -2.985, "standard_error": 0.007}, "r2scan_gap_ev": {"mean": 3.205, "standard_error": 0.387}, "hse06_gap_ev": {"mean": 4.582, "standard_error": 0.382}, "each_glass_density_g_per_cm3": [2.371, 2.443, 2.514, 2.434, 2.39, 2.447, 2.427, 2.511, 2.44, 2.48, 2.404, 2.49, 2.355, 2.469, 2.388, 2.491], "neighbours": {"Al": {"O": {"number": 4.221, "distance_angstrom": 1.801}}, "Si": {"O": {"number": 4.004, "distance_angstrom": 1.628}}, "Ti": {"O": {"number": 4.678, "distance_angstrom": 1.92}}}, "small_cells": {"asked": 6, "relaxed": 6, "with_hse06": 6, "whose_relaxation_ended_early": 0, "with_crystalline_order": 0}, "run_times": ["a learned potential's quench at 7 K/ps in LAMMPS, 4 melts to a run, 4 runs (401 atoms): 2,670 to 2,719 s each on 4 vCPUs (Intel Xeon).", "a learned potential's quench of 6 small cells in LAMMPS (81 atoms): 213 s on 4 vCPUs (AMD EPYC).", "r²SCAN relaxation, 6 runs (76 to 81 atoms): 21 to 84 s each on 16 vCPUs (AMD EPYC, Intel Xeon).", "r²SCAN single point, 6 runs (76 to 81 atoms): 6 to 17 s each on 16 vCPUs (AMD EPYC, Intel Xeon).", "HSE06 single point, 6 runs (76 to 81 atoms): 15 to 33 s each on 16 vCPUs (AMD EPYC, Intel Xeon)."]}